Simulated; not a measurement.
{"formula": "PmDyO2Se", "space_group": "P2_1/m", "property": "refractive index and optical absorption", "method": {"name": "r²SCAN by independent particles, moved to HSE06's gap, without excitons, local fields, phonons or spin–orbit coupling", "program": "our DFT code", "known_error": "We have no test with 4f electrons held in the core, and in our tests on 54 other crystals with direct gaps over 1.2 eV, it missed the refractive index measured below the gap by 3% on average."}, "notes": ["The 4f electrons of Pm and Dy are held in the core, so every transition from or to them is missing, and the real crystal can absorb light below these onsets.", "The onsets share the error of HSE06's gap. In our tests on six semiconductors with 4f electrons in the core, HSE06's gap was narrower than the measured one, mostly an edge of absorption, by 0.35 eV on average and by up to 0.6.", "Coordinates of k are in the reciprocal axes of the conventional cell.", "The remaining notes are on the crystal's structure and ground state.", "Pm and Dy are calculated as trivalent, with their 4f electrons held in the core, so those moments and levels are left out. Their PAW files are pslibrary's, regenerated with an added f projector that was set by agreement with VASP.", "The gap in r²SCAN is usually too narrow, but the 4f levels that are left out, above all Pr's and Tb's, can really lie inside a wide gap, and make the real one narrower still."], "structure": {"cell": {"a": 6.56, "b": 4.048, "c": 7.682, "beta": 107.74}, "sites": [["Pm", "2e", 0.1882, 0.25, 0.4269], ["Dy", "2e", 0.1736, 0.25, 0.9185], ["O", "2e", 0.9832, 0.25, 0.6278], ["O", "2e", 0.986, 0.25, 0.1145], ["Se", "2e", 0.5478, 0.25, 0.2549]], "relaxed_in": "r²SCAN", "starting_structure": "a calculated one from the Alexandria database"}, "values": {"refractive_index_at_long_wavelengths": 2.22, "electronic_permittivity": 4.94, "refractive_index_at_589_nm": 2.31, "refractive_index_at_589_nm_by_polarisation": {"perpendicular to the bc plane": 2.24, "along b": 2.29, "along c": 2.39}, "birefringence_at_long_wavelengths": 0.122, "birefringence_at_589_nm": 0.151, "abbe_number": 20, "onset_of_direct_absorption_at_1_per_μm_eV": 3.85, "onset_above_band_gap_eV": 0.3, "onset_of_direct_absorption_at_10_per_μm_eV": 4.45, "direct_absorption_at_589_nm_per_μm": 0, "efficiency_of_an_ideal_solar_cell_0.5_μm_thick_by_direct_absorption_percent": 0.2}, "ground_state": {"method": "r²SCAN", "program": "our DFT code", "energy_above_hull_meV_per_atom": 11, "magnetic_order_without_4f_moments": "none"}, "notes_on_the_results": {"notes": ["Every transition is moved up by 0.41 eV, which makes the least direct gap 3.77 eV, as in HSE06. The band gap in HSE06 is 3.55 eV, and without phonons nothing is absorbed between the two.", "The transition across r²SCAN's least direct gap, at the zone-boundary point k = (0.5, 0, 0), is allowed: its Kane energy 2|p|²/m is 1.11 eV, as a mean over polarisations. That is summed over the 2 transitions within about 0.03 eV of the lowest.", "Some polarisation reaches 1 per μm at 3.78 eV, and at 4.30 eV all of them do, a spread of 0.52 eV. The first polarisation lies along b and the last nearly perpendicular to the bc plane, 90° apart.", "Up to 11 eV, the mean ε₂, smoothed by 0.1 eV, has peaks of 6.7 at 5.0 eV, 6.7 at 6.7 eV and 7.7 at 7.8 eV."]}, "run_times": {"this_property": ["Our DFT code, HSE06 single point with band energies (10 atoms, 45 k-points, bands at 7 k-points): 2.6 min on 16 vCPUs (Intel Xeon).", "Our DFT code, r²SCAN single point with independent-particle optics (10 atoms, 96 k-points, 48-point k-mesh for the optics, 109 bands, k·p interpolation between the k-points): 1.8 min on 4 vCPUs (Intel Xeon).", "Our DFT code, r²SCAN single point with independent-particle optics (10 atoms, 96 k-points, 1 k-point for the optics, 39 empty bands): 30 s on 4 vCPUs (Intel Xeon).", "Together these used 51 vCPU-minutes."]}}